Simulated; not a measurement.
{"material": "amorphous SiO₂/largely crystalline HfO₂ with an oxide layer of 50% Ce and 50% In", "family": "dipole layers between amorphous silica and largely crystalline hafnia", "design": {"dopant": "Ce", "codopant": "In", "share": 50}, "added_cations_1e14_per_cm2": {"Ce": 3.63, "In": 3.63}, "method": "Learned potentials made this structure. NEP89 quenched the two films, and PET-MAD relaxed them, and then, with every mass set to 25 u, melted the middle of the stack at 5000 K, held it at 3200 K for 4.5 ps, cooled it to 1400 K in 9 ps and then to 100 K, and relaxed it. r²SCAN at 500 eV (PAW, Γ point, dipole correction) then relaxed it for up to 12 steps, towards 0.12 eV/Å. Atoms tagged 0 stayed where the potentials put them, and those tagged 2 moved as one body. The undoped stacks' and crystalline oxides' values were calculated beforehand in the DFT code, with the same PAW files. A threshold shift is the vacuum step of a blank, which is the same stack with a layer of HfO₂, less this stack's.", "check_against_measurements": "This method missed its check: for six elements, differences between mean shifts were 0.32 V off, where 0.25 was allowed and predicting no change gives 0.44. That supports a large change's direction, and not its size. The other quantities are unchecked. No measured shift was compared for Ce. No measured shift was compared for In.", "limits": "There is no silicon channel, gate metal or fixed charge, and the layer was put at the interface by hand. The potentials have no explicit long-range electrostatics. PET-MAD's energies favour large dipoles more than r²SCAN's do, so it probably exaggerates differences between layers. The slab's free faces can set its gap. The melt's height is fixed by an assumed volume for each oxide, which the added thickness mostly repeats.", "note": "This is one small glass. Its step scatters from glass to glass by 0.6 to 1.2 V, depending on the layer, so only the mean of many is a prediction. A state's shares are as the DFT code divides it among the atoms, and another division would give other shares.", "zero_of_the_shifts": "The blank only adds HfO₂ to HfO₂, which should shift nothing, yet its vacuum step lies 0.26 ± 0.05 V from that of the stack with no layer, for an unknown cause. So the zero of these shifts is unsure by about that much, and those from the blank were mostly more negative than the measured ones.", "threshold_shift_of_all_cells_V": {"mean": -0.339, "standard_error": 0.061, "cells": 121, "mean_from_the_stack_with_no_layer": -0.083}, "r2SCAN": {"vacuum_step_hafnia_less_silica_eV": -0.759, "slab_gap_eV": 0.782, "highest_filled_state_shares": {"Si": 0.0, "O": 0.95, "Hf": 0.05, "Ce": 0.0, "In": 0.0}, "lowest_empty_state_shares": {"Si": 0.0, "O": 0.04, "Hf": 0.0, "Ce": 0.96, "In": 0.0}, "threshold_shift_V": -1.093, "largest_force_left_eV_per_angstrom": 0.1, "dopants": {"Ce": {"effective_coordination_number": 5.11, "oxygen_bond_angstrom": 2.248, "share_of_its_oxygens_on_Si": 0.33, "share_of_its_oxygens_on_Hf": 0.44}, "In": {"effective_coordination_number": 4.77, "oxygen_bond_angstrom": 2.147, "share_of_its_oxygens_on_Si": 0.21, "share_of_its_oxygens_on_Hf": 0.64}}, "Si_O_Si_bridges": 44, "oxygens_on_one_Si": 8, "O_O_bonds": 0}, "structure_from_the_learned_potentials": {"cell_angstrom": [10.5, 10.5, 29.0], "elements": "Si Si Si O O O O O Si O O O O O O O O O Si O Si O O O Si O O O O O Si O Si O O Si Si O Si Si Si O O O Si O O O Si O O Si O Si Si O O O O O O O O Si O O O Si Si O Si Si Hf O O Hf Hf O Hf O O O O O O Hf O Hf O Hf Hf O O Hf Hf O O O O Hf O O Hf O O O O Hf Hf Hf O Hf O O O O O Hf O O O O O Hf O Hf Hf O Hf O O O Hf O Hf O O O O O Hf O O O O Ce Ce O Ce O O O O O O O O Ce O In O In In In O O", "tags": "1010001100100101101101001010101101011000111101100110110100011001010110001221222122211212222212121222111211211122111121211121212211112222212111211111111111111111111111", "positions_angstrom": [[4.616, 8.084, 11.316], [5.356, 6.507, 5.732], [5.477, 1.761, 9.074], [4.18, 5.397, 5.571], [1.628, 4.806, 5.499], [1.114, 8.47, 7.666], [4.902, 2.858, 10.126], [0.007, 4.611, 14.37], [8.049, 5.33, 5.944], [6.78, 2.412, 8.397], [0.539, 2.661, 12.626], [6.089, 2.103, 5.88], [2.906, 4.525, 7.795], [5.464, 1.486, 12.534], [0.042, 10.028, 5.867], [8.569, 9.069, 17.293], [3.287, 7.142, 11.443], [6.75, 5.894, 5.138], [3.348, 5.514, 8.932], [4.476, 9.686, 11.595], [1.043, 8.726, 6.074], [5.26, 8.009, 9.79], [2.514, 9.02, 5.514], [9.442, 9.755, 8.2], [0.371, 0.903, 9.594], [4.476, 9.098, 7.418], [1.634, 0.267, 12.688], [7.927, 3.803, 6.452], [9.316, 9.38, 13.602], [8.487, 1.21, 6.649], [0.317, 4.292, 12.855], [1.625, 1.678, 10.354], [0.017, 8.71, 8.824], [4.412, 0.903, 18.049], [3.513, 2.834, 5.858], [1.752, 1.732, 11.978], [8.351, 5.201, 10.997], [0.571, 7.324, 5.413], [4.574, 1.642, 6.231], [4.758, 7.742, 8.252], [4.251, 1.94, 13.534], [9.614, 1.165, 10.63], [5.943, 0.548, 10.016], [8.176, 6.754, 11.331], [0.358, 5.767, 5.852], [9.526, 4.568, 11.91], [0.736, 9.776, 9.833], [5.62, 6.753, 7.314], [9.351, 6.058, 8.378], [2.364, 5.145, 10.151], [8.807, 4.983, 9.454], [4.083, 9.208, 5.837], [4.902, 5.292, 9.449], [2.907, 5.568, 11.615], [9.804, 0.37, 7.071], [9.801, 7.356, 9.259], [4.896, 7.964, 5.113], [0.142, 5.61, 7.473], [4.504, 1.344, 7.836], [6.864, 4.432, 11.228], [3.091, 2.444, 12.499], [0.369, 1.413, 7.776], [4.37, 0.25, 5.413], [5.317, 4.317, 10.671], [9.456, 5.36, 5.117], [3.091, 8.613, 13.665], [3.315, 7.041, 8.418], [2.515, 10.069, 13.935], [5.758, 0.195, 11.584], [8.207, 6.273, 7.264], [3.06, 4.377, 6.172], [7.349, 2.369, 6.86], [4.474, 10.261, 19.77], [9.83, 5.226, 23.831], [6.334, 8.033, 23.886], [10.093, 2.433, 18.672], [1.084, 9.184, 23.455], [9.832, 10.476, 23.832], [8.081, 3.933, 23.46], [0.753, 6.174, 18.137], [1.082, 7.714, 22.065], [1.08, 5.189, 21.873], [2.831, 5.226, 23.827], [2.874, 6.0, 20.071], [6.665, 1.117, 16.572], [2.832, 1.35, 22.357], [8.116, 6.337, 18.135], [8.084, 9.183, 23.46], [6.329, 2.783, 23.887], [6.331, 1.347, 22.362], [1.081, 3.934, 23.455], [8.079, 2.462, 22.073], [4.412, 3.48, 18.254], [2.833, 6.6, 22.357], [8.004, 5.221, 19.792], [4.59, 10.439, 21.874], [2.771, 9.063, 19.567], [2.833, 8.036, 23.882], [4.587, 5.19, 21.875], [4.582, 3.934, 23.457], [2.804, 1.14, 20.149], [7.824, 2.635, 13.88], [9.731, 7.704, 18.442], [8.083, 7.713, 22.071], [5.53, 8.982, 18.73], [9.919, 3.569, 16.808], [8.081, 5.186, 21.877], [0.473, 5.221, 16.185], [8.21, 2.455, 15.988], [2.753, 2.085, 18.058], [4.584, 7.714, 22.069], [9.83, 1.348, 22.36], [8.188, 2.212, 18.119], [6.509, 3.897, 19.514], [1.515, 10.007, 15.193], [6.28, 6.338, 20.252], [8.081, 10.437, 21.877], [3.988, 4.57, 16.294], [6.331, 5.224, 23.834], [10.106, 1.219, 20.232], [0.84, 8.751, 17.634], [10.007, 8.981, 19.881], [1.08, 10.439, 21.873], [6.134, 2.142, 18.435], [9.835, 8.035, 23.883], [0.989, 10.213, 19.72], [4.586, 9.184, 23.458], [1.08, 2.463, 22.066], [0.956, 5.14, 19.826], [3.697, 0.643, 14.317], [6.066, 1.147, 20.11], [9.777, 6.435, 20.233], [6.333, 6.597, 22.361], [4.582, 2.464, 22.068], [9.831, 6.598, 22.359], [6.332, 10.474, 23.836], [2.833, 10.476, 23.826], [5.595, 7.575, 12.52], [2.83, 2.786, 23.881], [4.955, 5.666, 14.872], [4.784, 5.151, 19.642], [7.684, 5.954, 13.975], [9.832, 2.785, 23.884], [9.657, 3.999, 19.818], [6.676, 8.128, 15.346], [2.935, 7.656, 17.819], [7.772, 7.924, 13.042], [1.528, 3.449, 18.979], [10.124, 9.542, 15.82], [0.994, 0.985, 18.011], [2.432, 5.826, 16.11], [4.533, 5.97, 17.817], [1.691, 5.155, 12.574], [7.024, 4.173, 16.127], [9.772, 6.834, 16.055], [9.408, 1.044, 15.149], [2.59, 3.133, 16.382], [8.985, 0.99, 12.826], [4.754, 3.105, 14.53], [4.642, 7.676, 14.593], [7.143, 10.083, 12.182], [6.432, 4.284, 13.989], [7.661, 6.263, 16.091], [6.404, 9.507, 16.963], [4.342, 4.778, 11.917], [4.097, 8.562, 16.424]]}, "structure_after_r2SCAN": {"cell_angstrom": [10.5, 10.5, 29.0], "elements": "Si Si Si O O O O O Si O O O O O O O O O Si O Si O O O Si O O O O O Si O Si O O Si Si O Si Si Si O O O Si O O O Si O O Si O Si Si O O O O O O O O Si O O O Si Si O Si Si Hf O O Hf Hf O Hf O O O O O O Hf O Hf O Hf Hf O O Hf Hf O O O O Hf O O Hf O O O O Hf Hf Hf O Hf O O O O O Hf O O O O O Hf O Hf Hf O Hf O O O Hf O Hf O O O O O Hf O O O O Ce Ce O Ce O O O O O O O O Ce O In O In In In O O", "tags": "1010001100100101101101001010101101011000111101100110110100011001010110001221222122211212222212121222111211211122111121211121212211112222212111211111111111111111111111", "positions_angstrom": [[4.585, 8.079, 11.283], [5.356, 6.507, 5.732], [5.475, 1.757, 9.064], [4.18, 5.397, 5.571], [1.628, 4.806, 5.499], [1.114, 8.47, 7.666], [4.872, 2.846, 10.101], [-0.058, 4.528, 14.282], [8.049, 5.33, 5.944], [6.78, 2.412, 8.397], [0.514, 2.646, 12.517], [6.089, 2.103, 5.88], [2.906, 4.525, 7.795], [5.449, 1.483, 12.468], [0.042, 10.028, 5.867], [8.48, 9.038, 17.131], [3.259, 7.135, 11.406], [6.75, 5.894, 5.138], [3.347, 5.515, 8.923], [4.443, 9.681, 11.563], [1.043, 8.726, 6.074], [5.263, 8.004, 9.782], [2.514, 9.02, 5.514], [9.442, 9.755, 8.2], [0.386, 0.911, 9.542], [4.476, 9.098, 7.418], [1.599, 0.258, 12.606], [7.927, 3.803, 6.452], [9.298, 9.381, 13.485], [8.487, 1.21, 6.649], [0.288, 4.264, 12.773], [1.648, 1.672, 10.283], [0.017, 8.71, 8.824], [4.254, 0.846, 17.88], [3.513, 2.834, 5.858], [1.737, 1.717, 11.903], [8.31, 5.191, 10.951], [0.571, 7.324, 5.413], [4.574, 1.642, 6.231], [4.758, 7.742, 8.252], [4.223, 1.9, 13.466], [9.621, 1.178, 10.558], [5.942, 0.53, 9.982], [8.091, 6.748, 11.246], [0.358, 5.767, 5.852], [9.506, 4.578, 11.841], [0.745, 9.782, 9.813], [5.62, 6.753, 7.314], [9.351, 6.058, 8.378], [2.359, 5.135, 10.13], [8.789, 4.965, 9.418], [4.083, 9.208, 5.837], [4.903, 5.285, 9.42], [2.886, 5.561, 11.594], [9.804, 0.37, 7.071], [9.811, 7.351, 9.258], [4.896, 7.964, 5.113], [0.142, 5.61, 7.473], [4.504, 1.344, 7.836], [6.84, 4.398, 11.192], [3.071, 2.422, 12.439], [0.369, 1.413, 7.776], [4.37, 0.25, 5.413], [5.294, 4.301, 10.637], [9.456, 5.36, 5.117], [2.948, 8.573, 13.615], [3.315, 7.041, 8.418], [2.453, 10.064, 13.871], [5.735, 0.178, 11.545], [8.207, 6.273, 7.264], [3.06, 4.377, 6.172], [7.349, 2.369, 6.86], [4.326, 10.219, 19.619], [9.646, 5.166, 23.68], [6.149, 7.972, 23.736], [9.927, 2.378, 18.547], [0.899, 9.124, 23.305], [9.648, 10.415, 23.681], [7.897, 3.873, 23.309], [0.63, 6.122, 17.998], [0.898, 7.654, 21.914], [0.896, 5.129, 21.722], [2.646, 5.166, 23.676], [2.702, 5.948, 19.918], [6.541, 1.052, 16.406], [2.648, 1.29, 22.206], [7.963, 6.308, 17.99], [7.9, 9.122, 23.309], [6.145, 2.723, 23.736], [6.147, 1.286, 22.211], [0.897, 3.874, 23.304], [7.895, 2.402, 21.923], [4.242, 3.413, 18.103], [2.648, 6.54, 22.206], [7.833, 5.181, 19.65], [4.406, 10.379, 21.723], [2.626, 9.025, 19.386], [2.649, 7.976, 23.731], [4.403, 5.13, 21.724], [4.398, 3.873, 23.306], [2.638, 1.098, 19.98], [7.762, 2.601, 13.735], [9.6, 7.632, 18.282], [7.898, 7.653, 21.92], [5.426, 8.948, 18.626], [9.767, 3.504, 16.679], [7.897, 5.126, 21.726], [0.374, 5.138, 16.094], [8.089, 2.407, 15.874], [2.585, 2.024, 17.88], [4.4, 7.654, 21.918], [9.645, 1.287, 22.209], [8.036, 2.133, 17.974], [6.365, 3.854, 19.3], [1.465, 10.143, 15.139], [6.096, 6.26, 20.096], [7.897, 10.377, 21.726], [3.859, 4.524, 16.163], [6.147, 5.164, 23.683], [9.939, 1.156, 20.084], [0.724, 8.639, 17.404], [9.91, 8.914, 19.695], [0.896, 10.379, 21.722], [5.975, 2.083, 18.276], [9.651, 7.975, 23.732], [0.848, 10.192, 19.603], [4.401, 9.124, 23.307], [0.895, 2.402, 21.915], [0.787, 5.075, 19.688], [3.711, 0.566, 14.204], [5.888, 1.121, 19.958], [9.614, 6.383, 20.069], [6.149, 6.537, 22.21], [4.398, 2.404, 21.917], [9.647, 6.538, 22.208], [6.148, 10.414, 23.685], [2.649, 10.416, 23.675], [5.547, 7.568, 12.489], [2.646, 2.726, 23.73], [4.88, 5.635, 14.778], [4.616, 5.064, 19.51], [7.617, 5.892, 13.835], [9.648, 2.725, 23.734], [9.483, 3.948, 19.667], [6.614, 8.086, 15.208], [2.803, 7.593, 17.687], [7.731, 7.894, 12.991], [1.361, 3.402, 18.804], [10.08, 9.52, 15.713], [0.823, 0.919, 17.856], [2.32, 5.801, 15.961], [4.375, 5.905, 17.691], [1.659, 5.144, 12.535], [6.924, 4.115, 15.98], [9.662, 6.744, 15.905], [9.305, 1.014, 15.014], [2.426, 3.108, 16.22], [8.94, 0.98, 12.76], [4.685, 3.071, 14.467], [4.549, 7.642, 14.501], [7.108, 10.056, 12.146], [6.335, 4.251, 13.854], [7.559, 6.198, 15.952], [6.3, 9.449, 16.846], [4.329, 4.773, 11.887], [4.042, 8.516, 16.33]]}, "run_times": ["melt and quench of 2 cells with the learned potential PET-MAD, 64 runs (166 atoms): 2,064 to 6,425 s each on 4 vCPUs (AMD EPYC, Intel Xeon).", "r²SCAN relaxation, 127 runs (166 atoms): 439 to 4,465 s each on 16 vCPUs (AMD EPYC, Intel Xeon).", "HSE06 single point, 4 runs (166 atoms): 802 to 1,595 s each on 16 vCPUs (AMD EPYC, Intel Xeon).", "r²SCAN relaxation, with no result as it passed its time limit: 21,604 s on 16 vCPUs (AMD EPYC)."]}